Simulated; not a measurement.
{"formula": "Cs2AgPbF6", "space_group": "Fm-3m", "property": "electric field gradients and quadrupole couplings", "method": {"name": "r²SCAN", "program": "dft", "known_error": "In our tests on 74 crystals, 83 quadrupole couplings of various elements lay typically 10% from the measured ones, and within 25% four times in five, though small ones can be far off."}, "notes": ["The gradients are for atoms at rest. Vzz is the tensor's principal value of largest size.", "Spin–orbit coupling is left out, which can move the gradients at and beside Pb. In our tests it moved some heavy elements' by next to nothing, and Bi's in Bi₂Se₃ by over half."], "caution": "The crystal's structure or ground state is in some doubt; see the notes after the results.", "structure": {"cell": {"a": 9.216}, "sites": [["Cs", "8c", 0.25, 0.25, 0.25], ["Ag", "4a", 0, 0, 0], ["Pb", "4b", 0.5, 0.5, 0.5], ["F", "24e", 0.2495, 0, 0]], "relaxed_in": "r²SCAN", "starting_structure": "a calculated one from the Open Quantum Materials Database"}, "values": {"sites": {"Cs": {"Vzz_1e21_V_per_m2": 0.0}, "Ag": {"Vzz_1e21_V_per_m2": 0.0}, "Pb": {"Vzz_1e21_V_per_m2": 0.0}, "F": {"Vzz_1e21_V_per_m2": 10.1, "asymmetry": 0.0, "Vzz_axis": "along ⟨100⟩ (along its bonds to Ag and Pb)"}}}, "ground_state": {"method": "r²SCAN", "program": "dft", "energy_above_hull_meV_per_atom": 6, "magnetic_order": "none"}, "notes_on_the_results": {"notes": ["Among the atoms of F, Vzz lies along 3 different directions.", "By Löwdin's projections, F's p orbital along the axis of Vzz holds 1.77 electrons, and the two across it 1.92 each on average. These counts move charge from anions to cations, so they compare only between sites with like neighbours, and to about 0.03 electron. In our tests an imbalance of under 0.2 electron followed the gradient poorly.", "The remaining notes are on the crystal's structure and ground state.", "The crystal's relaxation began in space group P2_1/c with 20 atoms in the primitive cell, and ended within 0.03 Å of the higher symmetry of space group Fm-3m.", "In our runs, under 1% of the halogen-rich crystals that began from a measured structure were metals without moments. So the real crystal may distort, split its valences or take moments, and have a gap, though HSE06 seldom opened one in such a metal's own structure."]}, "run_times": {"this_property": ["r²SCAN single point with electric field gradients (10 atoms, 13×13×13 k-mesh): 9 s on 16 vCPUs (Intel Xeon).", "r²SCAN single point with electric field gradients (10 atoms, 1,024 k-points): 26 s on 4 vCPUs (Intel Xeon).", "r²SCAN single point (10 atoms, 8×8×8 k-mesh): 21 s on 4 vCPUs (Intel Xeon).", "Together these used 5.5 vCPU-minutes."]}}